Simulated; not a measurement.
{"formula": "Na2SnF4", "space_group": "C2/c", "property": "effective masses", "method": {"name": "r²SCAN without spin–orbit coupling or phonons, as the bare bands' conductivity masses, averaged over each edge's carriers at 300 K", "program": "The DFT code and BoltzTraP2 26.3.1", "known_error": "We have no test on bands as narrow as its holes', whose masses depend strongly on the functional, and whose real carriers often hop as small polarons, while in our tests the electrons' masses of 12 semiconductors were 8% off HSE06's."}, "notes": ["A carrier's mass is the harmonic mean over directions.", "The distance to the next band is the least at one k-point, among the states within 0.1 eV of the edge.", "Coordinates of k are in the reciprocal axes of the conventional cell.", "The remaining notes are on the crystal's structure and ground state.", "The gap of a halide in r²SCAN is typically 25 to 35% too narrow, by our tests."], "structure": {"cell": {"a": 10.966, "b": 5.86, "c": 7.747, "beta": 121.09}, "sites": [["Na", "8f", 0.1747, 0.1178, 0.3061], ["Sn", "4e", 0, 0.5967, 0.25], ["F", "8f", 0.0332, 0.3113, 0.4345], ["F", "8f", 0.2253, 0.4975, 0.3649]], "relaxed_in": "r²SCAN", "starting_structure": "a calculated one from the Alexandria database"}, "values": {"electron_mass_mₑ": 0.99, "electron_masses_by_direction_mₑ": {"at 11° from the normal to the bc plane": 0.57, "along b": 1.6, "at 11° from c": 1.6}, "electron_density_of_states_mass_mₑ": 1.1, "effective_density_of_conduction_states_at_300_K_per_cm3": 2.9e+19, "conduction_bottom_at": "zone-boundary point k = (1, 0, 0)", "distance_to_the_next_conduction_band_eV": 0.37, "hole_mass_mₑ": 6.3, "hole_masses_by_direction_mₑ": {"at 5° from the normal to the ab plane": 3.8, "at 5° from a": 8.8, "along b": 10}, "hole_density_of_states_mass_mₑ": 14, "effective_density_of_valence_states_at_300_K_per_cm3": 1.4e+21, "valence_top_at": "near k = (0.41, 0.32, −0.22)", "distance_to_the_next_valence_band_eV": 0.05}, "ground_state": {"method": "r²SCAN", "program": "dft", "energy_above_hull_meV_per_atom": 63, "magnetic_order": "none"}, "run_times": {"this_property": ["r²SCAN single point with band energies, 5 runs (14 atoms, 45 k-points): from 6 s (bands at 266 k-points) to 51 s (bands at 320 k-points) on 16 vCPUs, summing to 99 s.", "r²SCAN single point with band energies, 2 runs (14 atoms, 45 k-points): 4 s (bands at 1 k-point) and 5 s (bands at 8 k-points) on 4 vCPUs (AMD EPYC).", "BoltzTraP2, band interpolation and Boltzmann transport (14 atoms, 4 bands, 604 irreducible k-points): 28 s on 4 vCPUs (AMD EPYC).", "Together these used 29 vCPU-minutes."]}}